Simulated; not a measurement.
{"formula": "Nb3Ru", "space_group": "P4/mmm", "property": "orbital make-up of the electronic states", "method": {"name": "r²SCAN, with Löwdin's projections of the states", "program": "our DFT code", "known_error": "In our tests on 61 crystals, our DFT code and VASP agreed within 0.05 eV on a centre and 1 point on a share nine times in ten, but another choice of orbitals often changes a share by 10 to 60% of itself, and typically moves a centre by 0.1 eV, or by 0.3 for an early metal's d and 0.7 for a metal's p."}, "notes": ["Our DFT code projects the states on free atoms' orbitals, made orthogonal by Löwdin's method, and our own script averages over energy, so counts and shares are approximate.", "A shell's centre is the mean energy of the middle 80% of its filled states, over all its element's atoms, and its marks are the means around their 10% and 90% points. Its count includes its share of the bonds, so a formally empty shell has one too.", "Energies are from the Fermi level, and states are counted down to −12 eV, or −17 for Nb 4d. A shell may have gaps between its marks, so its centre is a mean and needn't be a level. Weight in a distant band can pull a mark far out, and the centre too.", "Densities of states are of both spins, and are converged to about 5%, except beside narrow peaks and in dips. Those at the Fermi level are averaged over about 0.1 eV, so beside a steep edge they take in its tail.", "The rest of the states lies in shells that aren't named, such as most elements' outer s, or in no orbital, as between the atoms. Most metals' empty p shells aren't projected on, so their neighbours' counts and shares take in part of that weight."], "structure": {"cell": {"a": 4.558, "c": 3.216}, "sites": [["Nb", "1a", 0, 0, 0], ["Nb", "2e", 0, 0.5, 0.5], ["Ru", "1c", 0.5, 0.5, 0]], "relaxed_in": "r²SCAN", "starting_structure": "a calculated one from the Open Quantum Materials Database"}, "values": {"filled_shells": {"Nb 4d": {"electrons_per_atom": 4.2, "centre_eV": -2.26, "lower_mark_eV": -4.2, "upper_mark_eV": -0.6}, "Ru 4d": {"electrons_per_atom": 7.2, "centre_eV": -2.93, "lower_mark_eV": -4.2, "upper_mark_eV": -1.3}}, "states_at_the_fermi_level_per_eV_per_atom": 0.47, "mean_states_per_eV_per_atom_in_ranges_from_the_fermi_level": {"−1.5 to 0 eV": 0.96, "−0.3 to 0 eV": 0.52, "0 to 0.3 eV": 0.54, "0 to 1.5 eV": 0.96}, "shares_at_the_fermi_level_percent": {"Nb 4d": 66, "Ru 4d": 19, "the rest": 15}, "states_at_the_fermi_level_per_eV_per_atom_of_its_element": {"Nb 4d": 0.41, "Ru 4d": 0.36}}, "ground_state": {"method": "r²SCAN", "program": "our DFT code", "energy_above_hull_meV_per_atom": 0, "magnetic_order": "none"}, "notes_on_the_results": {"notes": ["Within 1.5 eV of the Fermi level the density of states, per eV and atom and averaged over about 0.1 eV, is highest (1.56) at +1.30 eV. Within 1.5 eV of the Fermi level it is lowest (0.47) at the Fermi level."]}, "run_times": {"this_property": ["Our DFT code, r²SCAN single point with density of states (4 atoms, 704 k-points, 4,500-point k-mesh for the density of states): 19 s on 4 vCPUs (AMD EPYC)."]}}